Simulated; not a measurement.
{"formula": "K3Cr2P3S12", "space_group": "P2_1/c", "property": "relaxed structure and ground state", "method": {"name": "revPBE+D3", "program": "dft", "in_general": "The crystal is relaxed with density functional theory in a plane-wave PAW code, using revPBE+D3, with spin. That is revPBE, a GGA functional, with the D3(BJ) correction for dispersion forces. DFT starts from a learned potential's guess (PET-MAD or PET-OMat) where that lies near the starting structure, and from the starting structure too where the guess goes far. A few collinear magnetic orders are tried wherever a moment survives, and the relaxation keeps the starting symmetry unless such an order lowers it. All this is at 0 K, for perfectly ordered crystals, without zero-point energy, spin–orbit coupling or a Hubbard U."}, "caution": "Some of these results are doubtful; see the notes after them.", "values": {"volume_Å3_per_atom": 24.17, "density_g_per_cm3": 2.4, "formation_energy_eV_per_atom": -0.745, "band_gap_eV": 1.7, "least_direct_gap_eV": 1.7, "magnetic_order": "antiferromagnetic", "net_spin_moment_μB_per_formula_unit": 0.0, "largest_atomic_spin_moment_μB": 2.56}, "structure": {"cell": {"a": 9.482, "b": 11.641, "c": 18.928, "beta": 112.27}, "sites": [["K", "4e", 0.1954, 0.1429, 0.1936], ["K", "4e", 0.2914, 0.0922, 0.553], ["K", "4e", 0.3062, 0.071, 0.9014], ["Cr", "4e", 0.2346, 0.7208, 0.7839], ["Cr", "4e", 0.2218, 0.7216, 0.5998], ["P", "4e", 0.0356, 0.1765, 0.3531], ["P", "4e", 0.2428, 0.7551, 0.444], ["P", "4e", 0.4858, 0.6153, 0.7374], ["S", "4e", 0.0532, 0.6523, 0.6615], ["S", "4e", 0.0539, 0.6171, 0.0705], ["S", "4e", 0.0791, 0.611, 0.2538], ["S", "4e", 0.108, 0.638, 0.8602], ["S", "4e", 0.1123, 0.6352, 0.4734], ["S", "4e", 0.2609, 0.1675, 0.3879], ["S", "4e", 0.2898, 0.0985, 0.7228], ["S", "4e", 0.3942, 0.6878, 0.4002], ["S", "4e", 0.3749, 0.5511, 0.6283], ["S", "4e", 0.3703, 0.6719, 0.0466], ["S", "4e", 0.4011, 0.7126, 0.2226], ["S", "4e", 0.3862, 0.5505, 0.8086]], "relaxed_in": "revPBE+D3", "starting_structure": "a measured one from the Crystallography Open Database", "before_relaxation": {"space_group": "P2_1/c", "cell": {"a": 9.733, "b": 12.061, "c": 19.311, "beta": 112.65}, "sites": [["K", "4e", 0.2, 0.1284, 0.203], ["K", "4e", 0.279, 0.0841, 0.551], ["K", "4e", 0.29, 0.1001, 0.886], ["Cr", "4e", 0.218, 0.7272, 0.781], ["Cr", "4e", 0.2227, 0.7207, 0.6046], ["P", "4e", 0.027, 0.1618, 0.354], ["P", "4e", 0.244, 0.7408, 0.462], ["P", "4e", 0.487, 0.6349, 0.746], ["S", "4e", 0.064, 0.6675, 0.665], ["S", "4e", 0.071, 0.628, 0.067], ["S", "4e", 0.091, 0.607, 0.253], ["S", "4e", 0.103, 0.668, 0.876], ["S", "4e", 0.115, 0.609, 0.474], ["S", "4e", 0.247, 0.1703, 0.387], ["S", "4e", 0.286, 0.123, 0.722], ["S", "4e", 0.358, 0.684, 0.399], ["S", "4e", 0.381, 0.56, 0.64], ["S", "4e", 0.383, 0.679, 0.062], ["S", "4e", 0.395, 0.703, 0.233], ["S", "4e", 0.411, 0.582, 0.832]]}}, "measured": ["Measured at an unlisted temperature: a = 9.733 Å, b = 12.061 Å, c = 19.311 Å and β = 112.65° (Coste et al., Journal of Solid State Chemistry 162, 195, 2001; COD 1525826). The relaxed volume is 7.6% smaller. In the measured cell, the relaxed fractional coordinates put the farthest atom 0.57 Å from its measured place. One Cr atom's nearest P in the measured crystal lies at 2.85 Å, and in the relaxed one those two lie 3.06 Å apart. Either the calculation or the measurement may be at fault, since published coordinates are often much less sure than the cell."], "notes_on_the_results": {"notes": ["Relaxed K₃Cr₂P₃S₁₂: space group P2_1/c, 80 atoms in the primitive cell, 24.17 Å³ per atom, 2.40 g/cm³", "Neighbours: K1 has 9 S at 3.13 to 3.69 Å. K2 and K3 have 7 S at 3.07 to 3.77 Å [more S from 3.99 Å]. Cr1 and Cr2 have 6 S at 2.37 to 2.45 Å [CrS₆ octahedron, angles 83 to 103°]. P1, P2 and P3 have 4 S at 1.98 to 2.14 Å. S1 has 1 P at 2.14 Å, 2 Cr at 2.44 and 2.45 Å and 2 K at 3.29 and 3.66 Å. S2, S5, S9 and S12 have 1 P at 2.05 to 2.08 Å, 1 Cr at 2.39 to 2.44 Å (P–S–Cr 85 to 89°) and 2 K at 3.18 to 3.59 Å. S3 and S8 have 1 P at 2.05 to 2.06 Å, 1 Cr at 2.39 to 2.40 Å (P–S–Cr 85 to 89°) and 2 K (1 at 3.13 to 3.14 and 1 at 3.52 to 3.77 Å). S4 has 1 P at 2.04 Å, 1 Cr at 2.40 Å (P–S–Cr 85°) and 1 K at 3.69 Å. S6 and S7 have 1 P at 1.98 to 1.99 Å and 3 K at 3.07 to 3.50 Å. S10 has 1 P at 2.04 Å, 1 Cr at 2.37 Å (P–S–Cr 87°) and 1 K at 3.18 Å. S11 has 1 P at 2.14 Å, 2 Cr at 2.41 and 2.43 Å and 1 K at 3.63 Å. The shortest Cr–Cr distance is 3.44 Å and K–P 3.73 Å.", "DFT ends in this structure both from the starting structure and from a learned potential's guess.", "Formation energy: −0.745 eV per atom, from bcc K (space group Im-3m), antiferromagnetic bcc Cr (space group Im-3m), black P (space group Cmce; measured enthalpies usually start from red P or else from white P, which lies higher) and orthorhombic S₈ (space group Fddd).", "Magnetism: antiferromagnetic, with no net moment. Spins are opposed in all of the Cr1–Cr2 pairs at 3.44 Å. The spins form (001) layers 1.2 to 3.5 Å apart, two up and two down. The moments within atomic spheres, whose radii are about 0.4 of each atom's shortest bond and so grow with it, are Cr1 ±2.56, Cr2 ±2.56 μB.", "This is the lowest state found from 45 collinear starts. On the structure relaxed from parallel spins, rougher runs with fewer k-points give the states these energies in meV per Cr, by the share of pairs that are opposed: none of Cr1–Cr2 at 3.53 Å, all at 6.05 Å and none of Cr2–Cr2 at 6.78 Å, −7.4; none of Cr1–Cr2 at 3.53 Å, all at 6.05 Å and all of Cr2–Cr2 at 6.78 Å, −7.3; half of Cr1–Cr2 at 3.53 Å, −5.9; this order (all of Cr1–Cr2 at 3.53 Å), −4.7; parallel, 0. With each relaxed and with the full k-points, this state lies 10.5 meV per Cr below parallel spins. The order that is lowest in the list has no final run to set against this one, so the pattern of the opposed spins is in doubt. The list leaves out further states, from −4.9 up.", "Band gap (revPBE+D3): 1.70 eV, direct, at the zone-boundary point k = (0.5, 0.5, 0). The valence bands are as high at the zone-boundary point k = (0.5, 0, 0), to within 0.01 eV. Here k is in the reciprocal axes of the conventional cell."], "on_the_method": {"caveats": ["The order that is lowest in the list has no final run to set against this one, so the pattern of the opposed spins is in doubt."]}}, "run_times": {"this_calculation": ["The learned potential PET-OMat, first guess at the structure, which DFT may not use (80 atoms): 22 s on 4 vCPUs (AMD EPYC).", "revPBE+D3 single point, 50 runs (spin-polarised): from 14 s (80 atoms, 4 k-points, light settings) to 3.7 min (80 atoms, 24 k-points) on 16 vCPUs (AMD EPYC), summing to 25 min.", "revPBE+D3 single point (80 atoms, 4 k-points, light settings): 30 s on 4 vCPUs (Intel Xeon).", "revPBE+D3 relaxation, 5 runs (80 atoms, spin-polarised): from 27 s (6 k-points, 2 steps) to 1.8 min (6 k-points, 9 steps) on 16 vCPUs (AMD EPYC), summing to 5.1 min.", "revPBE+D3 single point with band energies, 2 runs (80 atoms, 24 k-points, spin-polarised): 4.3 min (bands at 37 k-points) and 5.3 min (bands at 45 k-points) on 16 vCPUs (AMD EPYC).", "s-dftd3, D3 dispersion energies at several volumes (80 atoms): 2 s on 4 vCPUs (AMD EPYC).", "Together these used 11 vCPU-hours."]}}